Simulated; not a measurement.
{"formula": "KYPo2", "space_group": "R-3m", "property": "effective masses", "method": {"name": "r²SCAN+rVV10 without spin–orbit coupling or phonons, as the bare bands' conductivity masses, averaged over each edge's carriers at 300 K", "program": "The DFT code and BoltzTraP2 26.3.1", "known_error": "Without spin–orbit coupling, masses in compounds of Tl, Pb, Bi, Po or At can be far off, and in our tests on two lead chalcogenides were about four times the measured ones or more."}, "notes": ["A carrier's mass is the harmonic mean over directions.", "The distance to the next band is the least at one k-point, among the states within 0.1 eV of the edge.", "Spin–orbit coupling on its heavy atoms can change the masses markedly.", "Spin–orbit coupling splits a degenerate valence top, and can make the holes' density-of-states mass lighter.", "Coordinates of k are in the reciprocal axes of the conventional cell.", "The remaining notes are on the crystal's structure and ground state.", "Nearly all the compounds of Po from which the hull is built are copies of like elements' compounds, so a missing competing phase is likelier than usual.", "Without spin–orbit coupling, the gap in r²SCAN+rVV10 of a compound of Pb, Bi or Po can be far wider than the real one, as it is in PbTe and Bi₂Te₃.", "With spin–orbit coupling a gap in r²SCAN+rVV10 is usually too narrow, so it needn't be nearer the real one than the gap without."], "values": {"electron_mass_mₑ": 0.5, "electron_masses_by_direction_mₑ": {"in the ab plane": 0.42, "along c": 0.8}, "electron_density_of_states_mass_mₑ": 1.4, "effective_density_of_conduction_states_at_300_K_per_cm3": 4.3e+19, "conduction_bottom_at": "zone-boundary point k = (0, 0.5, 1)", "distance_to_the_next_conduction_band_eV": 1.67, "hole_mass_mₑ": 0.45, "hole_masses_by_direction_mₑ": {"in the ab plane": 0.32, "along c": 1.9}, "hole_density_of_states_mass_mₑ": 0.87, "effective_density_of_valence_states_at_300_K_per_cm3": 2e+19, "valence_top_at": "Γ", "distance_to_the_next_valence_band_eV": 0.0}, "structure": {"cell": {"a": 4.561, "c": 24.873}, "sites": [["K", "3a", 0, 0, 0], ["Y", "3b", 0, 0, 0.5], ["Po", "6c", 0, 0, 0.2381]], "relaxed_in": "r²SCAN+rVV10", "starting_structure": "a guess, made by putting other elements into another crystal's structure, with its cell estimated from like compounds, by learned potentials and a fit to DFT's volumes"}, "ground_state": {"method": "r²SCAN+rVV10", "program": "dft", "energy_above_hull_meV_per_atom": 0, "magnetic_order": "none"}, "notes_on_the_results": {"notes": ["Two bands meet at the valence top, to within 5 meV."]}, "run_times": {"this_property": ["r²SCAN+rVV10 single point with band energies, 4 runs (4 atoms, 64 k-points): from 15 s (bands at 48 k-points) to 53 s (bands at 253 k-points) on 4 vCPUs (Intel Xeon), summing to 2.8 min.", "r²SCAN+rVV10 single point with band energies, 2 runs (4 atoms, 64 k-points, bands at 320 k-points): 6 to 8 s each on 16 vCPUs (Intel Xeon).", "BoltzTraP2, band interpolation and Boltzmann transport (4 atoms, 4 bands, 725 irreducible k-points): 34 s on 4 vCPUs (AMD EPYC).", "Together these used 17 vCPU-minutes."]}}